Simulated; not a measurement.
{"formula": "FrRb2At3", "space_group": "P-3m1", "property": "spin–orbit splittings at the band edges", "method": {"name": "r²SCAN with spin–orbit coupling", "program": "dft", "known_error": "In our tests on 11 semiconductors with no atom heavier than tellurium, r²SCAN's split-off energies were typically 5% under the measured ones (in Carrier and Wei, arXiv:cond-mat/0403409), while its gaps are usually too narrow, and its spin splittings have had only one test against measurement (Sakano et al., arXiv:1205.3005)."}, "notes": ["The bands, and so the gap, were made self-consistent with spin–orbit coupling, with no atom moved.", "The crystal has an inversion, which with time reversal keeps every level twofold, so no band's spins are split.", "The remaining notes are on the crystal's structure and ground state.", "Nearly all the compounds of At and Fr from which the hull is built are copies of like elements' compounds, so a missing competing phase is likelier than usual.", "Spin–orbit coupling, left out unless a result names it, is strong in At. In our r²SCAN tests it raised four astatides' formation energies by 0.2 eV per At atom, lowered KAtF₄'s by as much, and narrowed the astatides' gaps by up to 0.9 eV.", "The gap in r²SCAN+rVV10 is typically 20 to 30% too narrow, by our tests.", "With spin–orbit coupling a gap in r²SCAN+rVV10 is usually too narrow, so it needn't be nearer the real one than the gap without."], "caution": "Some of these results are doubtful; see the notes after them.", "structure": {"cell": {"a": 5.381, "c": 13.306}, "sites": [["Fr", "1a", 0, 0, 0], ["Rb", "2d", "1/3", "2/3", 0.3422], ["At", "1b", 0, 0, 0.5], ["At", "2d", "1/3", "2/3", 0.8152]], "relaxed_in": "r²SCAN+rVV10", "starting_structure": "a guess, made by putting other elements into another crystal's structure, with its cell estimated from like compounds, by learned potentials and a fit to DFT's volumes"}, "values": {"r²SCAN_gap_without_the_coupling_eV": 3.52, "r²SCAN_gap_with_the_coupling_eV": 2.69, "valence_top_at": "Γ", "conduction_bottom_at": "Γ", "valence_spin_splitting_meV": 0, "valence_spin_splitting_coefficient_α_eV_Å": 0, "conduction_spin_splitting_meV": 0, "conduction_spin_splitting_coefficient_α_eV_Å": 0}, "ground_state": {"method": "r²SCAN+rVV10", "program": "dft", "energy_above_hull_meV_per_atom": 23, "magnetic_order": "none"}, "notes_on_the_results": {"notes": ["Without the coupling, the valence edge at Γ has three levels within 18 meV. With it, the second pair of levels there lies 17 meV lower than the first, and the third 350 meV lower. The closest fit to one threefold level has a split-off energy of 342 meV. That doesn't count as a value, since without the coupling another level lies only 264 meV beyond them, and may be among those pairs.", "Without the coupling, the conduction edge isn't a threefold level that lies clear of the other bands, so it gets no split-off energy."]}, "run_times": {"this_property": ["r²SCAN single point, 2 runs (6 atoms): 16 s (36 k-points) and 20 s (144 k-points) on 4 vCPUs (Intel Xeon).", "r²SCAN single point with band energies, 2 runs (6 atoms, 36 k-points): 15 s (bands at 3 k-points) and 28 s (bands at 51 k-points) on 4 vCPUs (Intel Xeon).", "r²SCAN+SOC single point with band energies (6 atoms, 36 k-points, with a search for the band edges over many further k-points): 2.1 min on 16 vCPUs (Intel Xeon).", "Together these used 39 vCPU-minutes."]}}